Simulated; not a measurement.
{"formula": "FeAsO2Cl", "space_group": "P2_1/m", "property": "effective masses", "method": {"name": "r²SCAN+U without spin–orbit coupling or phonons, as the bare bands' conductivity masses, averaged over each edge's carriers at 300 K", "program": "The DFT code and BoltzTraP2 26.3.1"}, "notes": ["A carrier's mass is the harmonic mean over directions.", "The distance to the next band is the least at one k-point, among the states within 0.1 eV of the edge.", "The moments are held in their order, which a real crystal may have lost at 300 K. Another order, even of nearly the same energy, can halve or double a heavy mass.", "These masses can depend strongly on the U, and with the same U two codes differed by a quarter in one of our tests. Real carriers in such a crystal may hop as small polarons, which are left out.", "The remaining notes are on the crystal's structure and ground state.", "In our tests on oxides, the gap in r²SCAN with a U missed measured ones by 0.5 eV on average, and was about as often too wide as too narrow.", "r²SCAN+U can choose the wrong magnetic order, or give one to a crystal that really has none."], "caution": "Some of these results are doubtful; see the notes after them.", "structure": {"cell": {"a": 5.906, "b": 3.782, "c": 7.025, "beta": 105}, "sites": [["Fe", "2e", 0.1951, 0.25, 0.4459], ["As", "2e", 0.149, 0.25, 0.9036], ["O", "2e", 0.9578, 0.25, 0.08], ["O", "2e", 0.9614, 0.25, 0.6522], ["Cl", "2e", 0.5461, 0.25, 0.3154]], "relaxed_in": "r²SCAN+U (U = 2.5 eV on Fe)", "starting_structure": "a calculated one from the Alexandria database"}, "values": {"electron_mass_mₑ": 13, "electron_masses_by_direction_mₑ": {"at 7° from the normal to the bc plane": 7.0, "at 7° from c": 21, "along b": 23}, "electron_density_of_states_mass_mₑ": 13, "effective_density_of_conduction_states_at_300_K_per_cm3": 1.2e+21, "distance_to_the_next_conduction_band_of_its_spin_eV": 0.0, "hole_mass_mₑ": 2.2, "hole_masses_by_direction_mₑ": {"at 13° from [101]": 1.3, "at 3° from [10−1]": 2.5, "along b": 6.7}, "hole_density_of_states_mass_mₑ": 2.6, "effective_density_of_valence_states_at_300_K_per_cm3": 1.1e+20, "distance_to_the_next_valence_band_of_its_spin_eV": 0.36}, "ground_state": {"method": "r²SCAN+U", "program": "dft", "energy_above_hull_meV_per_atom": 77, "magnetic_order": "antiferromagnetic"}, "notes_on_the_results": {"notes": ["The magnetic cell is twice as large as the crystal's primitive cell. That folds the bands, so the next band can be the same one, brought from another wavevector."], "on_the_method": {"known_error": "We have no test on magnets or on bands as narrow as its electrons', whose masses depend strongly on the functional and the U, and whose real carriers often hop as small polarons."}}, "run_times": {"this_property": ["r²SCAN+U single point with band energies, 6 runs (20 atoms, 144 k-points, spin-polarised): from 19 s (bands at 1 k-point) to 2.3 min (bands at 320 k-points) on 16 vCPUs, summing to 9.5 min.", "BoltzTraP2, band interpolation and Boltzmann transport (20 atoms, 12 bands, 612 irreducible k-points): 8 s on 4 vCPUs (AMD EPYC).", "Together these used 2.5 vCPU-hours."]}}